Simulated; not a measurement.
{"formula": "CsMgSbTe3", "space_group": "Cmc2_1", "property": "Bader charges", "method": {"name": "r²SCAN+rVV10, with Bader's analysis of the density", "program": "our DFT code", "known_error": "In our tests on over 100 crystals, our DFT code's and VASP's mean charges of an element differed by 0.01 e in the median, and by about 0.3 e at most, in perchlorates, where our DFT code's match a calculation with all the electrons."}, "notes": ["Sites are numbered by element in the order of the structure's list, and are given only where an element's atoms differ by 0.05 e or more.", "A Bader charge is not an oxidation state: in a salt it's usually smaller, and in an alloy it also counts how the atoms share the space.", "Our own script averages the atoms' charges, and gives any maximum of the density on a bond between two like atoms of a non-metal or metalloid to those atoms.", "The values leave out spin–orbit coupling.", "The remaining notes are on the crystal's structure and ground state.", "Without spin–orbit coupling, a narrow gap in r²SCAN+rVV10 of a compound of Sb, Te, Hg or Tl can be too wide as well as too narrow."], "values": {"mean_charges_e": {"Cs": 0.78, "Mg": 1.59, "Sb": 0.66, "Te": -1.01}, "charges_of_unlike_sites_e": {"Te1": -0.98, "Te2": -0.98, "Te3": -1.06}, "mean_basin_volumes_Å3": {"Cs": 40.1, "Mg": 7.4, "Sb": 25.7, "Te": 49.9}}, "structure": {"cell": {"a": 4.511, "b": 16.737, "c": 11.807}, "sites": [["Cs", "4a", 0, 0.2438, 0], ["Mg", "4a", 0, 0.0414, 0.4933], ["Sb", "4a", 0, 0.4936, 0.7386], ["Te", "4a", 0, 0.1201, 0.6997], ["Te", "4a", 0, 0.1285, 0.2943], ["Te", "4a", 0, 0.441, 0.5039]], "relaxed_in": "r²SCAN+rVV10", "starting_structure": "a calculated one, made by putting other elements into a structure from the Materials Project or the Crystallography Open Database and relaxing it with the learned potential PET-OMat"}, "ground_state": {"method": "r²SCAN+rVV10", "program": "our DFT code", "energy_above_hull_meV_per_atom": 18, "magnetic_order": "none"}, "run_times": {"this_property": ["Our DFT code, r²SCAN+rVV10 single point with Bader charges (12 atoms, 120 k-points): 16 s on 16 vCPUs (AMD EPYC)."]}}